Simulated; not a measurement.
{"formula": "Pd5Pt4Au", "space_group": "P4/mmm", "property": "electric field gradients and quadrupole couplings", "method": {"name": "r²SCAN", "program": "our DFT code", "known_error": "These runs use our DFT code's usual PAW data, as the ground state did."}, "notes": ["The gradients are for atoms at rest. Vzz is the tensor's principal value of largest size. A coupling is the size of eQVzz/h, for the isotope's tabulated quadrupole moment Q (Stone, IAEA, INDC(NDS)-0833, 2021). A site's number counts its element's sites in the structure's order.", "Spin–orbit coupling is left out, which can move the gradients at and beside Pt and Au. In our tests it moved some heavy elements' by next to nothing, and Bi's in Bi₂Se₃ by over half.", "The gradients are those of the magnetic state, whose order, uneven filling of the orbitals or slight distortion can give a site a gradient or an asymmetry that the structure's symmetry forbids. Where it makes a site's atoms differ, the largest is given. An NQR line leaves out the hyperfine field of that order, which would split it."], "caution": "Some of these results are doubtful; see the notes after them.", "values": {"sites": {"Pd1": {"Vzz_1e21_V_per_m2": 1.42, "asymmetry": 0.0, "isotope": "105Pd", "quadrupole_coupling_size_MHz": 22.7, "highest_NQR_line_MHz": 6.81}, "Pd2": {"Vzz_1e21_V_per_m2": 2.54, "asymmetry": 0.0, "isotope": "105Pd", "quadrupole_coupling_size_MHz": 40.6, "highest_NQR_line_MHz": 12.2}, "Pd3": {"Vzz_1e21_V_per_m2": -0.72, "asymmetry": 0.0, "isotope": "105Pd", "quadrupole_coupling_size_MHz": 11.6, "highest_NQR_line_MHz": 3.47}, "Pt1": {"Vzz_1e21_V_per_m2": null}, "Pt2": {"Vzz_1e21_V_per_m2": -0.8, "asymmetry": 0.0}, "Au": {"Vzz_1e21_V_per_m2": 1.78, "asymmetry": 0.0, "Vzz_axis": "along c", "isotope": "197Au", "quadrupole_coupling_size_MHz": 23.5, "highest_NQR_line_MHz": 11.8}}}, "structure": {"cell": {"a": 2.782, "c": 19.759}, "sites": [["Pd", "1a", 0, 0, 0], ["Pd", "2g", 0, 0, 0.1977], ["Pd", "2g", 0, 0, 0.3953], ["Pt", "2h", 0.5, 0.5, 0.0991], ["Pt", "2h", 0.5, 0.5, 0.2962], ["Au", "1d", 0.5, 0.5, 0.5]], "relaxed_in": "r²SCAN", "starting_structure": "a calculated one from the Alexandria database"}, "ground_state": {"method": "r²SCAN", "program": "our DFT code", "energy_above_hull_meV_per_atom": 15, "magnetic_order": "ferromagnetic", "kind_of_order_is_decided_in_this_method": false}, "notes_on_the_results": {"notes": ["In 10²¹ V/m², Vzz comes out as −0.45 (asymmetry 0.00) at Pt1. That isn't given as a value, since it changes much with the k-points.", "By Löwdin's projections in our DFT code, Au's d orbitals hold 9.73 electrons, and dxy + dx²−y² − (dxz + dyz)/2 − dz² is 0.00, with z along the axis of Vzz. These counts move charge from anions to cations, so they compare only between sites with like neighbours, and to about 0.03 electron. A positive imbalance makes Vzz more positive, but uneven p orbitals, which aren't counted, often outweigh it.", "The gradient at Pd1, Pd2, Pd3 and Pt2 is what is left of large parts that cancel. In our repeats of gradients over 0.3 × 10²¹ V/m² that passed our other checks, our DFT code's and VASP's sizes differed by over a quarter at 3 of 36 sites of Pd.", "The gradient at Au is less sure than the known error says. Those of linear gold(I) were 11 to 38% too small, and those of square-planar gold(III) up to 1.9 mm/s off, most of all where the measured one is near zero.", "At Pd1, Pd2, Pd3 and Pt2, a coarser mesh of k-points may change the gradient by up to a quarter, or by 0.04 × 10²¹ V/m² where it is small.", "We haven't compared a gradient at Pt2 with measurement, so the known error doesn't cover it.", "The remaining notes are on the crystal's structure and ground state.", "The magnetic order is undecided, since the lowest states are too close to rank with confidence. DFT often gives a metal weak moments that the real one lacks, so this one's may not be real.", "The moments vanish in a run with spin–orbit coupling, so the magnetic order that is given may exist only without it."]}, "run_times": {"this_property": ["Our DFT code, r²SCAN single point with electric field gradients (10 atoms, 2,646 k-points, spin-polarised): 57 s on 16 vCPUs (Intel Xeon).", "Our DFT code, r²SCAN single point with electric field gradients on a coarser k-mesh as a check (10 atoms, 1,296 k-points, spin-polarised): 7.0 min on 4 vCPUs (Intel Xeon).", "Our DFT code, r²SCAN single point (10 atoms, 676 k-points, spin-polarised): 35 s on 16 vCPUs (AMD EPYC).", "Together these used 52 vCPU-minutes."]}}